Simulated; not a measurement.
{"formula": "La2YZnTe5", "space_group": "Cmc2_1", "property": "orbital make-up of the electronic states", "method": {"name": "r²SCAN+rVV10, with Löwdin's projections of the states", "program": "our DFT code", "known_error": "In our tests on 61 crystals, our DFT code and VASP agreed within 0.05 eV on a centre and 1 point on a share nine times in ten, but another choice of orbitals often changes a share by 10 to 60% of itself, and typically moves a centre by 0.1 eV, or by 0.3 for an early metal's d and 0.7 for a metal's p."}, "notes": ["Our DFT code projects the states on free atoms' orbitals, made orthogonal by Löwdin's method, and our own script averages over energy, so counts and shares are approximate.", "A shell's centre is the mean energy of the middle 80% of its filled states, over all its element's atoms, and its marks are the means around their 10% and 90% points. Its count includes its share of the bonds, so a formally empty shell has one too.", "In our tests against measurement (in arXiv:1505.05245 and arXiv:2007.11150), r²SCAN put the d states of Zn and Cd 1.6 to 3.2 eV too high.", "Energies are from the Fermi level, and states are counted down to −12 eV, or −17 for La 5d, Y 4d, Zn 3d, Te 5s and Te 5p. A shell may have gaps between its marks, so its centre is a mean and needn't be a level. Weight in a distant band can pull a mark far out, and the centre too.", "Densities of states are of both spins, and are converged to about 5%, except beside narrow peaks and in dips. Those at the Fermi level are averaged over about 0.1 eV, so beside a steep edge they take in its tail.", "The rest of the states lies in shells that aren't named, such as most elements' outer s, or in no orbital, as between the atoms. Most metals' empty p shells aren't projected on, so their neighbours' counts and shares take in part of that weight.", "The d shells of La and Y are wide enough to take in part of the neighbours' states, so their weight in the filled states and at the Fermi level can be too high.", "The f shell of La is empty in the free atom, so its count is mixed in from other states, and its weight in the filled states and at the Fermi level depends much on the projection.", "These states are calculated without spin–orbit coupling, which would split Te 5p."], "caution": "The crystal's structure or ground state is in some doubt; see the notes after the results.", "values": {"filled_shells": {"La 5d": {"electrons_per_atom": 2.0, "centre_eV": null, "lower_mark_eV": null, "upper_mark_eV": -1.0}, "La 4f": {"electrons_per_atom": 0.2, "centre_eV": -2.53, "lower_mark_eV": -4.3, "upper_mark_eV": -0.2}, "Y 4d": {"electrons_per_atom": 2.0, "centre_eV": null, "lower_mark_eV": null, "upper_mark_eV": -1.2}, "Zn 3d": {"electrons_per_atom": 10.0, "centre_eV": -8.72, "lower_mark_eV": -8.8, "upper_mark_eV": -8.6}, "Te 5s": {"electrons_per_atom": 1.7, "centre_eV": -12.35, "lower_mark_eV": -13.0, "upper_mark_eV": -10.7}, "Te 5p": {"electrons_per_atom": 4.6, "centre_eV": -3.88, "lower_mark_eV": -5.6, "upper_mark_eV": -2.4}}, "states_at_the_fermi_level_per_eV_per_atom": 0.24, "mean_states_per_eV_per_atom_in_ranges_from_the_fermi_level": {"−1.5 to 0 eV": 0.074, "−0.3 to 0 eV": 0.18, "0 to 0.3 eV": 0.46, "0 to 1.5 eV": 2.72}, "shares_at_the_fermi_level_percent": {"La 5d": 47, "Y 4d": 19, "La 4f": 17, "Te 5p": 8, "Te 5s": 1, "the rest": 8}, "states_at_the_fermi_level_per_eV_per_atom_of_its_element": {"La 5d": 0.52, "La 4f": 0.18, "Y 4d": 0.41, "Zn 3d": 0.002, "Te 5s": 0.004, "Te 5p": 0.036}}, "structure": {"cell": {"a": 4.327, "b": 18.82, "c": 13.49}, "sites": [["La", "4a", 0, 0.1225, 0], ["La", "4a", 0, 0.1189, 0.351], ["Y", "4a", 0, 0.1843, 0.6675], ["Zn", "4a", 0, 0.4447, 0.2653], ["Te", "4a", 0, 0.0218, 0.6666], ["Te", "4a", 0, 0.3026, 0.0076], ["Te", "4a", 0, 0.3087, 0.3324], ["Te", "4a", 0, 0.3463, 0.6759], ["Te", "4a", 0, 0.4968, 0.9385]], "relaxed_in": "r²SCAN+rVV10", "starting_structure": "a calculated one from the Alexandria database"}, "ground_state": {"method": "r²SCAN+rVV10", "program": "our DFT code", "energy_above_hull_meV_per_atom": 58, "magnetic_order": "none"}, "notes_on_the_results": {"notes": ["Part of La 5d lies far down, among the s bands, which pull its lower mark down to −10.1 eV, and can pull its centre too, which comes out at −4.06 eV, so neither is given as a value.", "Part of Y 4d lies far down, among the s bands, which pull its lower mark down to −10.2 eV, and can pull its centre too, which comes out at −4.10 eV, so neither is given as a value.", "Within 1.5 eV of the Fermi level the density of states, per eV and atom and averaged over about 0.1 eV, is highest (8.05) at +1.00 eV. It stays above half of that from +0.83 to +1.18 eV. Unaveraged, it is under 0.002, as in a gap or a very light band, from about −1.48 to −1.23 eV.", "The remaining notes are on the crystal's structure and ground state.", "The crystal's relaxation moved far from the starting structure."]}, "run_times": {"this_property": ["Our DFT code, r²SCAN+rVV10 single point with density of states (18 atoms, 243 k-points, 1,280-point k-mesh for the density of states): 9.6 min on 16 vCPUs (Intel Xeon)."]}}